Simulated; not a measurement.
{"formula": "Sc5P3", "space_group": "P6_3/mcm", "property": "magnetic moments under pressure", "method": {"name": "r²SCAN, from cells of slightly less and more volume with the shape and atoms relaxed, at 0 K", "program": "dft", "known_error": "In our tests of r²SCAN on three strongly magnetic metals, the net moment's fall with pressure was within 12% of the measured one in two of them, but three times too small in YFe₂, and in 29 crystals whose d ln m/d ln V was 1 or more, another meta-GGA found no magnetic order in half, and typically differed by a factor of two in the rest."}, "caution": "The crystal's structure or ground state is in some doubt; see the notes after the results.", "values": {"log_moment_slope_with_log_volume": 1.28, "hydrostatic_bulk_modulus_GPa": 104}, "structure": {"cell": {"a": 7.72, "c": 5.572}, "sites": [["Sc", "4d", "1/3", "2/3", 0], ["Sc", "6g", 0.2516, 0, 0.25], ["P", "6g", 0.616, 0, 0.25]], "relaxed_in": "r²SCAN", "starting_structure": "a calculated one, made by putting other elements into a structure from the Materials Project or the Crystallography Open Database and relaxing it with the learned potential PET-OMat"}, "ground_state": {"method": "r²SCAN", "program": "dft", "energy_above_hull_meV_per_atom": 18, "magnetic_order": "antiferromagnetic", "kind_of_order_is_decided_in_this_method": false}, "notes_on_the_results": {"notes": ["With 2% less and more volume (steps of 0.02 in ln V), and the shape and atoms relaxed, in the same magnetic order, the pressure changes by +2.16 and −1.99 GPa, which is a bulk modulus of 104 GPa. Each 1% of volume changes a by 0.28% and c by 0.44%.", "The integral of the spin density's size, which is 0.09 μB per atom, changes by −2.35% when squeezed and by +2.77% when stretched, so d ln m/d ln V is 1.28.", "The remaining notes are on the crystal's structure and ground state.", "Another structure of this formula, one built by analogy with a form of Sc₅As₃, in space group Pnma, lies 9 meV per atom below the crystal.", "The magnetic order is undecided, since the lowest states are too close to rank with confidence. DFT often gives a metal weak moments that the real one lacks, so this one's may not be real."]}, "run_times": {"this_property": ["r²SCAN relaxation in a fixed cell, 5 runs (16 atoms, 441 k-points, spin-polarised): from 29 s (1 step) to 55 s (3 steps) on 16 vCPUs (AMD EPYC), summing to 3.4 min."]}}